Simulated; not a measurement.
{"formula": "Li3Mn2USe6", "space_group": "C2/m", "property": "band gap", "method": {"name": "HSE06, without phonons or spin–orbit coupling", "program": "dft", "known_error": "We have no test on such magnets, and in our tests on four magnetic dioxides of actinides HSE06 missed the measured gap by 0.3 eV on average."}, "notes": ["The least direct gap is taken within one spin.", "HSE06's band edges were sought on its k-mesh, at points where the ground state's bands lie at or near their edges, and where its own levels pointed to a narrower gap. So a place that symmetry doesn't fix is usually taken from those bands, and is only rough.", "HSE06 can hold up moments and open a false gap in a compound that is really a metal, as many with one d electron or a mixed valence are.", "Spin–orbit coupling, which is left out, splits a partly filled f shell, and may change this gap markedly.", "Coordinates of k are in the reciprocal axes of the conventional cell.", "The remaining notes are on the crystal's structure and ground state.", "A partly filled 5f shell has several states in r²SCAN, and a calculation can end in one that is up to 0.1 eV per atom above the lowest, with another gap and another ranking of the magnetic orders.", "The ground state's moments on uranium are the spins alone, without the orbital moments that spin–orbit coupling brings. The real moments on uranium, and their order, may be quite different, or they may vanish.", "r²SCAN puts the filled 5f levels of uranium too high and the empty ones too low, so the real gap may be much wider than r²SCAN's.", "r²SCAN can choose the wrong magnetic order, or give one to a crystal that really has none."], "caution": "The crystal's structure or ground state is in some doubt; see the notes after the results.", "structure": {"cell": {"a": 6.713, "b": 11.625, "c": 6.808, "beta": 109.13}, "sites": [["Li", "2a", 0, 0, 0], ["Li", "4g", 0, 0.3367, 0], ["Mn", "4h", 0, 0.1673, 0.5], ["U", "2d", 0, 0.5, 0.5], ["Se", "4i", 0.2424, 0, 0.7432], ["Se", "8j", 0.2498, 0.1692, 0.2551]], "relaxed_in": "r²SCAN", "starting_structure": "a calculated one from the Alexandria database"}, "values": {"band_gap_eV": 1.14, "gap_type": "indirect", "valence_top_at": "zone-boundary point k = (0, 1, 0)", "conduction_bottom_at": "near k = (0.2, 0, 0.35)", "least_direct_gap_eV": 1.19, "least_direct_gap_at": "near k = (0.35, 0.02, 0.36)", "band_gap_with_spin_orbit_eV": null}, "ground_state": {"method": "r²SCAN", "program": "dft", "energy_above_hull_meV_per_atom": 0, "band_gap_eV": 0.4, "band_gap_with_spin_orbit_eV": 0.4, "magnetic_order": "ferromagnetic", "kind_of_order_is_decided_in_this_method": false}, "notes_on_the_results": {"notes": ["Both edges belong to the majority spin.", "HSE06 with spin–orbit coupling isn't set up here for magnets. The change that the coupling makes in r²SCAN would leave a gap of 1.14 eV, but what it does to this partly filled shell there needn't hold in HSE06.", "The remaining notes are on the crystal's structure and ground state.", "The magnetic order is undecided, since the lowest states are too close to rank with confidence.", "The gap depends on the order: in r²SCAN and on the same k-points, another state, with opposed spins and no net moment, has a gap that is 0.16 eV wider."]}, "run_times": {"this_property": ["HSE06 single point with band energies, 2 runs (12 atoms, 3×3×3 k-mesh, bands at 11 k-points, spin-polarised): 3.2 to 4.5 min each on 16 vCPUs.", "PBEsol+U single point, 3 runs (12 atoms, 12 k-points, spin-polarised): 21 s to 1.8 min each on 4 vCPUs (Intel Xeon), summing to 3.2 min.", "PBEsol+U search for the lowest filling of the orbitals (12 atoms, 12 k-points, spin-polarised, light settings): 4.7 min on 4 vCPUs (Intel Xeon).", "Together these used 2.6 vCPU-hours."]}}